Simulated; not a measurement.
{"formula": "Li3PaNp3S8", "space_group": "R-3m", "property": "band gap", "method": {"name": "HSE06, without phonons or spin–orbit coupling", "program": "dft", "known_error": "We have no test on such magnets, and in our tests on four magnetic dioxides of actinides HSE06 missed the measured gap by 0.3 eV on average."}, "notes": ["Whether the gap is direct is judged in the zone of the magnetic cell, which is twice as large as the crystal's primitive cell and folds its bands.", "HSE06 with spin–orbit coupling isn't set up here for magnets.", "Spin–orbit coupling, which is left out, splits a partly filled f shell, and may change this gap markedly.", "The remaining notes are on the crystal's structure and ground state.", "Few compounds of Pa have been made, so a missing competing phase is likelier than usual.", "A partly filled 5f shell has several states in r²SCAN, and a calculation can end in one that is up to 0.1 eV per atom above the lowest, with another gap and another ranking of the magnetic orders.", "The ground state's moments on protactinium and neptunium are the spins alone, without the orbital moments that spin–orbit coupling brings. The real moments on protactinium and neptunium, and their order, may be quite different, or they may vanish.", "r²SCAN puts the filled 5f levels of protactinium and neptunium too high and the empty ones too low, so the real gap may be much wider than r²SCAN's.", "r²SCAN can choose the wrong magnetic order, or give one to a crystal that really has none."], "caution": "Some of these results are doubtful; see the notes after them.", "structure": {"cell": {"a": 8.13, "c": 18.365}, "sites": [["Li", "9d", 0.5, 0, 0.5], ["Pa", "3a", 0, 0, 0], ["Np", "9e", 0.5, 0, 0], ["S", "6c", 0, 0, 0.2501], ["S", "18h", 0.1612, 0.8388, 0.0823]], "relaxed_in": "r²SCAN", "starting_structure": "a calculated one from the Alexandria database"}, "values": {"band_gap_eV": 1.48, "gap_type": "direct", "least_direct_gap_eV": 1.48, "band_gap_with_spin_orbit_eV": null}, "ground_state": {"method": "r²SCAN", "program": "dft", "energy_above_hull_meV_per_atom": 48, "band_gap_eV": 0.3, "magnetic_order": "antiferromagnetic", "kind_of_order_is_decided_in_this_method": false}, "notes_on_the_results": {"notes": ["HSE06's state is the lower of two that were found with the d or f orbitals filled differently, by 13 meV per atom.", "The remaining notes are on the crystal's structure and ground state.", "The magnetic order is undecided, since the lowest states are too close to rank with confidence.", "The gap depends on the order: in r²SCAN and on the same k-points, another state, with a net moment of 5.0 μB per formula unit, has a gap that is 0.11 eV narrower."]}, "run_times": {"this_property": ["HSE06 single point with band energies, 2 runs (30 atoms, 16 k-points, bands at 3 k-points, spin-polarised): 9.7 to 9.9 min each on 32 vCPUs (AMD EPYC).", "PBEsol+U single point, 6 runs (30 atoms, 4 k-points, spin-polarised): 12 s to 2.4 min each on 4 vCPUs (AMD EPYC), summing to 9.4 min.", "PBEsol+U search for the lowest filling of the orbitals (30 atoms, 4 k-points, spin-polarised, light settings): 62 s on 4 vCPUs (AMD EPYC).", "Together these used 11 vCPU-hours."]}}